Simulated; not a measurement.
{"formula": "BaRh6Ga12", "space_group": "R-3m", "property": "electric field gradients and quadrupole couplings", "method": {"name": "r²SCAN", "program": "dft", "known_error": "In our tests on 74 crystals, 83 quadrupole couplings of various elements lay typically 10% from the measured ones, and within 25% four times in five, though small ones can be far off."}, "notes": ["The gradients are for atoms at rest. Vzz is the tensor's principal value of largest size. A coupling is the size of eQVzz/h, for the isotope's tabulated quadrupole moment Q (Stone, IAEA, INDC(NDS)-0833, 2021). A site's number counts its element's sites in the structure's order."], "caution": "Some of these results are doubtful; see the notes after them.", "values": {"sites": {"Ba": {"Vzz_1e21_V_per_m2": 2.29, "asymmetry": 0.0, "isotope": "137Ba", "quadrupole_coupling_size_MHz": 13.1, "highest_NQR_line_MHz": 6.53}, "Rh": {"Vzz_1e21_V_per_m2": -2.51, "asymmetry": 0.67}, "Ga1": {"Vzz_1e21_V_per_m2": 6.06, "asymmetry": 0.19, "Vzz_axis": "at 55° to its shortest bond (to Rh)", "isotope": "69Ga", "quadrupole_coupling_size_MHz": 25.1, "highest_NQR_line_MHz": 12.6}, "Ga2": {"Vzz_1e21_V_per_m2": 8.6, "asymmetry": 0.6, "Vzz_axis": "at right angles to c", "isotope": "69Ga", "quadrupole_coupling_size_MHz": 35.5, "highest_NQR_line_MHz": 18.8}}}, "structure": {"cell": {"a": 11.382, "c": 8.653}, "sites": [["Ba", "3a", 0, 0, 0], ["Rh", "18h", 0.1374, 0.8626, 0.5907], ["Ga", "18g", 0.3829, 0, 0.5], ["Ga", "18h", 0.0948, 0.9052, 0.3211]], "relaxed_in": "r²SCAN", "starting_structure": "a calculated one from the Alexandria database"}, "ground_state": {"method": "r²SCAN", "program": "dft", "energy_above_hull_meV_per_atom": 20, "magnetic_order": "none"}, "notes_on_the_results": {"notes": ["By Löwdin's projections, Ga1's p orbital along the axis of Vzz holds 0.65 electrons, and the two across it 0.72 each on average; Ga2's p orbital along the axis of Vzz holds 0.56 electrons, and the two across it 0.70 each on average. These counts move charge from anions to cations, so they compare only between sites with like neighbours, and to about 0.03 electron. In our tests an imbalance of under 0.2 electron followed the gradient poorly.", "At Ba and Rh, a coarser mesh of k-points may change the gradient by up to a quarter, or by 0.04 × 10²¹ V/m² where it is small."]}, "run_times": {"this_property": ["r²SCAN single point with electric field gradients, 2 runs (19 atoms): 19 s (7×7×7 k-mesh) and 21 s (9×9×9 k-mesh) on 16 vCPUs.", "r²SCAN single point (19 atoms, 7×7×7 k-mesh): 28 s on 16 vCPUs (Intel Xeon).", "Together these used 18 vCPU-minutes."]}}